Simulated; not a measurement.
{"property": "binding of a point defect to a dislocation", "host": "GaP", "host_structure": "zinc-blende", "dislocation": "Lomer edge dislocation", "burgers_vector": "1/2⟨110⟩, 3.86 Å long", "line": "⟨110⟩", "glide_plane": "{001}", "core": "P core", "form": "5/7 ring (rings as seen along the line)", "defect": "Cu in place of Ga", "series": ["Substitutes for Ga, and its vacancy, at the Lomer edge dislocation (P core) in GaP, by defect", "Cu in place of Ga at the dislocations of GaP, by dislocation"], "definition": "The defect's energy in the perfect crystal less that at its best place found at the core, each over the same cell without it, so that a positive value means attraction. The defect is defined by the atoms added and removed, and may take any shape. The main value has the Fermi level at the middle of each method's own gap, and on each side the charge that HSE06 makes stable there, among those found. The cores' own bands keep their filling.", "cell": "A periodic cell of 560 atoms, 15.4 Å long along the line, has two straight dislocations of opposite sign. Each lies 19 Å from the nearest other, and the cell was strained to cancel its mean stress, except along the line. The two cores are chemically unlike, and can carry opposite charges, which shifts each one's electrostatic potential. One dislocation takes the defect.", "method": "Plane-wave PAW DFT in our DFT code, at 0 K, with no vibrations or spin–orbit coupling. Every run has a cutoff of 330 eV (the middle of its fade, and below the program's default for many elements) and Gaussian smearing of 0.01 eV. r²SCAN relaxed the structures, at its own lattice. The values in HSE06 and a dielectric-dependent r²SCAN hybrid (10.7% exact exchange, which is 1/ε∞ in r²SCAN) are single points on those. Each supercell's energy follows our DFT code's search for lower electronic states, magnetic ones included. The reference is a perfect supercell of 576 atoms with the same length along the line. Forces are under 0.02 eV/Å, at the k-point (¼, ¼, ¼). Charged cells have Kumagai and Oba's correction, with r²SCAN's static permittivity (a mean of 11.4), and the two cells are aligned by the potential at the atoms farthest from the cores. A charge counts only where our own test finds its carriers bound to the defect, and not spread through the cell or along a core. A carrier that only a hybrid's own relaxation would trap is missed.", "search": "At the core the learned potential PET-MAD made 56 relaxations, from unlike sites and from random leaps. At each charge of the main search another learned potential relaxed 35 starts. DFT relaxed 22 structures: the lowest of those and some sites picked for their strain or bonding, and at other charges its own lowest and some with a bond opened. The perfect crystal was searched likewise, with 9 in DFT.", "known_errors": "This kind of calculation missed its small check against measurements. In Si, r²SCAN binds neutral O 44% and neutral B 90% more strongly than measured, and neutral Au 53% more weakly, though measurements average over sites. A weaker check of sites, mostly against images of nitride alloys, passed with 9 of 10: in eight cases in GaN, AlN and diamond (four from one experiment) r²SCAN puts the solute on the observed side of the core, as its size alone would, and in GaN it picks the dislocation that gathers more Al, but not the one that gathers more Mg. Binding energies in other hosts, and the charge levels, are unchecked. In 15 repeats, a cell with 1.8 times the atoms changed r²SCAN's binding by 0.025 eV (3%) on average, and by up to 0.08 eV (20%) for a charged dopant in GaAs. In 5, a longer line changed it by 0.016 eV (1%) on average. In 29 random cases, two searches from different seeds, one twice as wide and neither with exchanges of atoms, gave main values within 0.05 eV in 25. For a vacancy and an interstitial in SiC they differed by 0.6 and 0.7 eV (19 and 66%). In 6 cases the energy at some charge differed by over 0.1 eV, so the other charges and the levels are less sure. On 67 bindings in 14 semiconductors, r²SCAN in VASP differed by 0.024 eV (2%) on average, and at most by 0.18 eV (43%), for Cu in InP. That leaves out five in which VASP ended in another spin state, and those in which it gave no value. In 58 tests of r²SCAN, PBEsol and RPBE on small cells, these settings gave forces within 0.5% of those at 600 eV with the default cores.", "doubts": ["A charged defect's binding here includes the electrostatic potential of a charged line, which depends on the distance to the other core, and in a real crystal on its screening.", "Some of these results are doubtful; see the notes after them."], "charge": {"at_the_core": -2, "in_the_perfect_crystal": -2}, "binding_energy_eV": {"r²SCAN": 1.27, "HSE06": 1.38, "dielectric-dependent r²SCAN hybrid": 1.35}, "agreement": "All find attraction. They span 0.11 eV, or 8% of their mean size.", "by_charge": {"+3": {"r²SCAN at the core": "not calculated", "r²SCAN in the perfect crystal": "leaves holes in a band"}, "+2": {"r²SCAN at the core": "leaves holes in a band", "r²SCAN in the perfect crystal": "4 P at 2.27–2.29 Å, 0.0 μB, and metastable, as freeing carriers to a band gains 0.11 eV"}, "+1": {"r²SCAN at the core": "not calculated", "r²SCAN in the perfect crystal": "4 P at 2.27–2.29 Å, 1.0 μB"}, "0": {"r²SCAN at the core": "4 P at 2.19–2.21 Å, 0.0 μB, and metastable, as freeing carriers to a band gains 0.17 eV", "r²SCAN in the perfect crystal": "4 P at 2.28 Å, 0.0 μB"}, "−1": {"r²SCAN at the core": "4 P at 2.21–2.27 Å, 1.0 μB", "r²SCAN in the perfect crystal": "4 P at 2.28 Å, 1.0 μB", "binding_eV": {"r²SCAN": 0.9, "HSE06": 0.97}}, "−2": {"r²SCAN at the core": "4 P at 2.31–2.47 Å, 0.0 μB", "r²SCAN in the perfect crystal": "4 P at 2.26–2.27 Å, 0.0 μB", "binding_eV": {"r²SCAN": 1.27, "HSE06": 1.38}}}, "charge_levels": {"about": "Transitions between the charges that count, in eV above the perfect crystal's valence edge, so with no shallow, hydrogen-like ones. HSE06 has only the charges that r²SCAN makes stable in or near its gap, at the core or in the crystal. The core's are given only within the window in which the clean core stays neutral, as judged by the clean array's bands and by opening a bond to trap two carriers.", "r²SCAN": {"crystal's_gap": 1.85, "in_the_perfect_crystal": {"+1/0": 0.02, "0/−1": 0.19, "−1/−2": 0.63}, "window": [0.34, 1.14], "at_the_core": "none found", "binding_eV_with_the_Fermi_level_at_the_window's_ends": [0.98, 1.27]}, "HSE06": {"crystal's_gap": 2.23, "in_the_perfect_crystal": {"0/−1": 0.22, "−1/−2": 0.8}, "window": [0.37, 1.59], "at_the_core": "none found", "binding_eV_with_the_Fermi_level_at_the_window's_ends": [0.97, 1.38]}}, "by_place": {"about": "r²SCAN's binding at each unlike place that it relaxed, with the charge 0 there and in the perfect crystal. It leaves out 5 where the defect didn't hold that charge or the other dislocation changed, which may be lower. ", "columns": ["x from the core's middle (Å)", "y", "the clean site's volume (% over the crystal's)", "nearest atoms", "binding (eV)"], "rows": [[0.0, 5.1, -8.8, "4 P at 2.19–2.21 Å", 0.54], [9.5, 7.3, 0.0, "4 P at 2.27–2.29 Å", 0.42, "between the dislocations"]]}, "structures_in_r²SCAN": {"about": "Of the main states. Atoms are given in Å from the guest, with z along the line, and at the core y normal to {001}. The crystal's nearest neighbours are 2.36 Å apart. A Löwdin charge depends on its basis, and suits only a comparison of the two places.", "clean_core": {"period_ang": 3.86, "in_7.71_ang_of_line": {"rings_of_3_4_5_or_7_atoms": {"5": 4, "7": 4}, "atoms_without_their_four_usual_neighbours": {"P bonded to 3 Ga and 1 P": 4}}, "shortest_and_longest_bonds_ang": {"Ga–P": [2.26, 2.55], "P–P": [2.24, 2.24]}, "least_and_greatest_bond_angle_deg": [94, 128]}, "at_the_core": {"ang_from_the_core's_middle": 3.5, "side": "away from the extra half-plane (stretched)", "clean_site's_Voronoi_volume_percent_over_the_crystal's": 18.0, "clean_site's_neighbours": {"P": 4}, "electron's_potential_energy_at_the_clean_site_over_the_far_atoms'_eV": -0.71, "nearest_atoms": "4 P at 2.31–2.47 Å", "ang_off_its_site": 0.02, "host_atoms_that_moved_over_0.3_bonds": 0, "Lowdin_charge_e": 0.74, "moment_added_to_the_cell_muB": 0.0, "charge_correction_eV": 0.25, "atoms": ["Cu 0.00 0.00 0.00", "P 0.00 -1.40 -1.84", "P 0.00 -1.40 1.84", "P -2.13 1.24 0.00", "P 2.13 1.24 0.00", "Ga 0.00 -0.09 -3.80", "Ga 0.00 -0.09 3.80", "Ga -1.90 -2.88 -1.93", "Ga -1.90 -2.88 1.93", "Ga 1.90 -2.88 1.93", "Ga 1.90 -2.88 -1.93", "Ga -4.08 -0.12 0.00", "Ga 4.08 -0.12 0.00", "Ga -2.57 2.59 -1.87", "Ga -2.57 2.59 1.87", "Ga 2.57 2.59 1.87", "Ga 2.57 2.59 -1.87"]}, "in_the_perfect_crystal": {"nearest_atoms": "4 P at 2.26–2.27 Å", "ang_off_its_site": 0.0, "host_atoms_that_moved_over_0.3_bonds": 0, "Lowdin_charge_e": 0.78, "moment_added_to_the_cell_muB": 0.0, "charge_correction_eV": 0.27, "atoms": ["Cu 0.00 0.00 0.00", "P 1.07 -0.76 -1.85", "P -2.14 -0.76 0.00", "P 0.00 2.27 0.00", "P 1.07 -0.76 1.85", "Ga -3.31 -0.03 -1.87", "Ga -1.07 3.13 -1.87", "Ga 2.16 3.13 0.00", "Ga -2.23 -3.07 0.00", "Ga -3.31 -0.03 1.87", "Ga -1.07 3.13 1.87", "Ga 0.04 -0.03 -3.80", "Ga 1.12 -3.07 -1.93", "Ga 3.27 -0.03 -1.93", "Ga 1.12 -3.07 1.94", "Ga 3.27 -0.03 1.94", "Ga 0.04 -0.03 3.80"]}}, "notes_on_the_results": {"doubts": ["So whatever happens over about 5 Å from a core may owe more to the cell than to a lone dislocation."]}, "run_times": ["r²SCAN relaxation of the host alone in the dipole's cell, with a search for lower electronic states, in our DFT code (560 atoms): 37 s on one H200.", "a search of a defect's sites and shapes, with the learned potential PET-MAD, 2 runs (560 to 576 atoms): 205 to 238 s each on 16 vCPUs (AMD EPYC).", "r²SCAN relaxation of the defect in the dipole's cell, with a search for lower electronic states, in our DFT code, 22 runs (560 atoms): 55 to 218 s each on one H100.", "relaxations with a learned potential, and not DFT, 10 runs (560 to 576 atoms): 2 to 8 s each on one shared H100.", "HSE06 single point of the defect in the dipole's cell, with a search for lower electronic states, in our DFT code, 3 runs (560 atoms): 108 to 392 s each on one H100.", "HSE06 single point of the host alone in the dipole's cell, with a search for lower electronic states, in our DFT code (560 atoms): 84 s on one H200.", "r²SCAN relaxation of carriers that the clean core traps, in the dipole's cell, with a search for lower electronic states, in our DFT code, 2 runs (560 atoms): 68 to 69 s each on one H200.", "dielectric-dependent r²SCAN hybrid single point of the defect in the dipole's cell, with a search for lower electronic states, in our DFT code (560 atoms): 124 s on one H100.", "dielectric-dependent r²SCAN hybrid single point of the host alone in the dipole's cell, with a search for lower electronic states, in our DFT code (560 atoms): 104 s on one H200.", "r²SCAN relaxation of the host alone in the perfect supercell, with a search for lower electronic states, in our DFT code (576 atoms): 35 s on one H200.", "r²SCAN relaxation of the defect in the perfect supercell, with a search for lower electronic states, in our DFT code, 9 runs (576 atoms): 60 to 188 s each on one H100.", "HSE06 single point of the defect in the perfect supercell, with a search for lower electronic states, in our DFT code, 5 runs (576 atoms): 116 to 521 s each on one H100.", "HSE06 single point of the host alone in the perfect supercell, with a search for lower electronic states, in our DFT code (576 atoms): 79 s on one H200.", "dielectric-dependent r²SCAN hybrid single point of the defect in the perfect supercell, with a search for lower electronic states, in our DFT code (576 atoms): 136 s on one H100.", "dielectric-dependent r²SCAN hybrid single point of the host alone in the perfect supercell, with a search for lower electronic states, in our DFT code (576 atoms): 112 s on one H200."]}